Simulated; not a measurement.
{"formula": "Bi2Ta3Se6", "space_group": "P6_3/mcm", "property": "relaxed structure and formation energy", "method": {"name": "r²SCAN+rVV10", "program": "our DFT code"}, "notes": ["A learned potential took the relaxation's first steps, and DFT finished it. No distortion of lower symmetry was looked for, except any that an order of spins or orbitals brings, so the crystal may be unstable against one.", "The values with spin–orbit coupling rest on a further run, with no atom moved. All the others leave it out. In our tests on six compounds, our DFT code and VASP differed by 0.01 eV per atom on average in the coupling's effect on the formation energy.", "The hull is built from a list of measured and predicted phases of these elements, in the same method. Most of those were relaxed by a learned potential and then loosely by DFT, which in a few left the potential's cell as it was.", "In our tests the cohesive energies of 22 transition metals missed by 0.4 eV per atom on average, and a compound carries its elements' errors in proportion.", "Without spin–orbit coupling, which lowers free atoms of Tl, Pb, Bi and Po, the cohesive energy is too high.", "The states at the Fermi level are averaged over about 0.1 eV.", "A label such as Se1 counts that element's sites, in the structure's order.", "The formation energy is relative to rhombohedral Bi, bcc Ta and trigonal Se.", "Our list of phases has no other structure of this formula, so none was compared."], "structure": {"cell": {"a": 5.922, "c": 18.197}, "sites": [["Bi", "4d", "1/3", "2/3", 0], ["Ta", "6g", 0.3235, 0, 0.25], ["Se", "4e", 0, 0, 0.1552], ["Se", "8h", "1/3", "2/3", 0.1606]], "relaxed_in": "r²SCAN+rVV10", "before_relaxation": {"source": "a guess, made by putting other elements into another crystal's structure, and relaxing or resizing it with learned potentials", "space_group": "P6_3/mcm", "cell": {"a": 5.968, "c": 18.218}, "sites": [["Bi", "4d", "1/3", "2/3", 0], ["Ta", "6g", 0.3232, 0, 0.25], ["Se", "4e", 0, 0, 0.156], ["Se", "8h", "1/3", "2/3", 0.161]]}}, "values": {"formation_energy_eV_per_atom": -0.743, "energy_above_hull_meV_per_atom": 25, "cohesive_energy_eV_per_atom": 4.95, "band_gap_eV": 0.0, "states_at_fermi_level_per_eV_per_atom": 0.35, "unenhanced_sommerfeld_coefficient_mJ_per_K2_per_mol_of_atoms": 0.82, "density_g_per_cm3": 8.62, "volume_Å3_per_atom": 25.12, "magnetic_order": "none", "formation_energy_with_spin_orbit_eV_per_atom": -0.754, "band_gap_with_spin_orbit_eV": 0.0, "states_at_fermi_level_with_spin_orbit_per_eV_per_atom": 0.35, "dimensions_of_bonding": 3, "is_polar": false, "nearest_neighbours_Å": {"Ta–Se": 2.58, "Bi–Se": 2.92}, "neighbours": {"Bi": "2 Se at 2.92 Å (180° apart) and 3 Bi at 3.42 Å", "Ta": "6 Se at 2.58 Å and 6 Ta (2 at 3.32 and 4 at 3.47 Å) [TaSe₆ trigonal prism]", "Se1": "3 Ta at 2.58 Å", "Se2": "3 Ta at 2.58 Å and 1 Bi at 2.92 Å"}, "lowest_mixture_of_other_formulas": [{"formula": "TaSe2", "space_group": "P6_3/mmc", "share_of_atoms": 0.818, "formation_energy_eV_per_atom": -0.938, "structure_is_from": "the Materials Project"}, {"formula": "Bi", "share_of_atoms": 0.182}], "energy_above_that_mixture_meV_per_atom": 25}, "notes_on_the_results": {"notes": ["Through its 6 Se, Ta shares edges with 6 Ta. That count leaves out Bi.", "The relaxed crystal is itself among the listed phases, one built by analogy with a form of Bi₂Ta₃S₆.", "No lower state came from starting with parallel or opposed spins. The relaxation ended with a net 0.19 μB in its cell of 22 atoms, which counts as only a trace, so the final run had no spin."], "on_the_method": {"known_error": "On compounds with a large volume per atom in our tests, it missed measured formation enthalpies by 0.06 eV per atom and volumes by 1.7% on average. Its competing phases and elements may have used any of our builds. Put on one zero, their energies agreed within 0.13 meV per atom in nine of ten, but about one magnetic run in fifty ended in another state."}}, "run_times": {"relaxation_and_ground_state": ["The learned potential PET-MAD, first guess at the structure, which DFT may not use (22 atoms): 10 s on 4 vCPUs (AMD EPYC).", "Our DFT code, r²SCAN+rVV10 single point, 2 runs (22 atoms): 30 s (72 k-points, light settings) and 57 s (32 k-points, spin-polarised) on 4 vCPUs (Intel Xeon).", "Our DFT code, r²SCAN+rVV10 single point, 10 runs: from 11 s to 71 s (both of those: 22 atoms, 72 k-points, spin-polarised, light settings) on 16 vCPUs, summing to 5.2 min.", "Our DFT code, r²SCAN+rVV10 relaxation, 3 runs (22 atoms): from 44 s to 70 s (both of those: 98 k-points, spin-polarised, 6 steps) on 16 vCPUs, summing to 2.8 min.", "Our DFT code, r²SCAN+rVV10 single point with band energies (22 atoms, 147 k-points, bands at 63 k-points): 30 s on 16 vCPUs (Intel Xeon).", "Our DFT code, r²SCAN+rVV10 single point with density of states (22 atoms, 50 k-points, 400-point k-mesh for the density of states): 22 s on 16 vCPUs (Intel Xeon).", "Our DFT code, r²SCAN+rVV10+SOC single point with density of states (22 atoms, 50 k-points, 400-point k-mesh for the density of states): 66 s on 16 vCPUs (Intel Xeon).", "Together these used 2.8 vCPU-hours."]}}